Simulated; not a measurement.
{"formula": "Sc5Ir", "space_group": "C2/m", "property": "relaxed structure and formation energy", "method": {"name": "r²SCAN", "program": "dft", "known_error": "On alloys and other crystals with few anions or none in our tests, it missed measured formation enthalpies by 0.05 eV per atom and volumes by 1.5% on average. Its competing phases and elements may have used any of our builds. Put on one zero, their energies agreed within 0.13 meV per atom in nine of ten, but about one magnetic run in fifty ended in another state."}, "notes": ["A learned potential took the relaxation's first steps, and DFT finished it. No distortion of lower symmetry was looked for, except any that an order of spins or orbitals brings, so the crystal may be unstable against one.", "The values with spin–orbit coupling rest on a further run, with no atom moved and the spins started along c. All the others leave it out.", "The hull is built from a list of measured and predicted phases of these elements, in the same method. Most of those were relaxed by a learned potential and then loosely by DFT, which in a few left the potential's cell as it was.", "In our tests the cohesive energies of 22 transition metals missed by 0.4 eV per atom on average, and a compound carries its elements' errors in proportion.", "The states at the Fermi level are averaged over about 0.1 eV.", "A label such as Sc1 counts that element's sites, in the structure's order.", "The formation energy is relative to hcp Sc (ferromagnetic in r²SCAN, unlike the real metal; the moments lower that metal by about 40 meV per Sc atom) and fcc Ir.", "Our list of phases has no other structure of this formula, so none was compared.", "r²SCAN can give a metal moments that are too large, or that the real one lacks, and can choose the wrong order."], "values": {"formation_energy_eV_per_atom": -0.38, "energy_above_hull_meV_per_atom": 86, "cohesive_energy_eV_per_atom": 4.92, "band_gap_eV": 0.0, "states_at_fermi_level_per_eV_per_atom": 0.78, "unenhanced_sommerfeld_coefficient_mJ_per_K2_per_mol_of_atoms": 1.85, "density_g_per_cm3": 5.2, "volume_Å3_per_atom": 22.2, "magnetic_order": "antiferromagnetic", "kind_of_order_is_decided_in_this_method": true, "net_moment_μB_per_formula_unit": 0.0, "formation_energy_with_spin_orbit_eV_per_atom": -0.375, "band_gap_with_spin_orbit_eV": 0.0, "states_at_fermi_level_with_spin_orbit_per_eV_per_atom": 0.78, "dimensions_of_bonding": 3, "is_polar": false, "nearest_neighbours_Å": {"Sc–Ir": 2.7, "Sc–Sc": 3.06}, "neighbours": {"Sc1": "12 Sc at 3.16 to 3.47 Å", "Sc2": "2 Ir at 2.85 Å and 11 Sc at 3.13 to 3.49 Å", "Sc3": "2 Ir at 2.70 Å (76° apart) and 10 Sc at 3.06 to 3.35 Å", "Ir": "8 Sc (4 at 2.70 and 4 at 2.85 Å) [cube]"}, "shortest_distances_of_other_pairs_Å": {"Ir–Ir": 3.35}, "lowest_mixture_of_other_formulas": [{"formula": "Sc11Ir4", "space_group": "Fm-3m", "share_of_atoms": 0.625, "formation_energy_eV_per_atom": -0.746, "structure_is_from": "the Materials Project"}, {"formula": "Sc", "share_of_atoms": 0.375}], "energy_above_that_mixture_meV_per_atom": 86}, "structure": {"cell": {"a": 11.183, "b": 3.346, "c": 7.682, "beta": 112.08}, "sites": [["Sc", "2a", 0, 0, 0], ["Sc", "4i", 0.3347, 0, 0.2093], ["Sc", "4i", 0.3627, 0, 0.6299], ["Ir", "2c", 0, 0, 0.5]], "relaxed_in": "r²SCAN", "before_relaxation": {"source": "a calculated one from the Alexandria database", "space_group": "C2/m", "cell": {"a": 11.116, "b": 3.381, "c": 7.585, "beta": 111.71}, "sites": [["Sc", "2a", 0, 0, 0], ["Sc", "4i", 0.3366, 0, 0.2093], ["Sc", "4i", 0.3615, 0, 0.6346], ["Ir", "2c", 0, 0, 0.5]]}}, "run_times": {"relaxation_and_ground_state": ["The learned potential PET-MAD, first guess at the structure, which DFT may not use (6 atoms): 10 s on 4 vCPUs (AMD EPYC).", "r²SCAN single point, 2 runs (6 atoms): 12 s (400 k-points, light settings) and 21 s (81 k-points, spin-polarised) on 4 vCPUs (AMD EPYC).", "r²SCAN single point, 16 runs (spin-polarised): from 12 s (6 atoms, 400 k-points, light settings) to 1.8 min (24 atoms, 100 k-points, light settings) on 16 vCPUs, summing to 10 min.", "r²SCAN relaxation, 3 runs (spin-polarised): from 22 s (6 atoms, 288 k-points, 5 steps) to 65 s (12 atoms, 400 k-points, 4 steps) on 16 vCPUs (AMD EPYC), summing to 1.9 min.", "r²SCAN single point with band energies (12 atoms, 400 k-points, bands at 250 k-points, spin-polarised): 54 s on 16 vCPUs (AMD EPYC).", "r²SCAN single point with density of states (12 atoms, 72 k-points, 576-point k-mesh for the density of states, spin-polarised): 25 s on 16 vCPUs (AMD EPYC).", "r²SCAN+SOC single point with density of states (12 atoms, 72 k-points, 576-point k-mesh for the density of states): 73 s on 16 vCPUs (AMD EPYC).", "Together these used 4.0 vCPU-hours."]}}